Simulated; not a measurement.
{"formula": "C6H4Cl5NSTe2", "space_group": "P-1", "property": "relaxed structure and formation energy", "method": {"name": "r²SCAN+rVV10", "program": "dft", "known_error": "On molecular and organic crystals with hydrogen in our tests, none with a Hubbard U, it put 14 formation energies 0.1 eV per atom below their measured enthalpies, and made volumes 5% too small, on average. Its competing phases and elements may have used any of our builds. Put on one zero, their energies agreed within 0.13 meV per atom in nine of ten, but about one magnetic run in fifty ended in another state."}, "notes": ["The values with spin–orbit coupling rest on a further run, with no atom moved. All the others leave it out.", "The hull is built from a list of measured and predicted phases of these elements, in the same method. Most of those were relaxed by a learned potential and then loosely by DFT, which in a few left the potential's cell as it was.", "The formation energy leaves out zero-point energy, which matters with so much hydrogen.", "The cohesive energy is relative to free atoms, and not to free molecules.", "An organic compound can lie far above the hull and still keep, since its bonds change only over high barriers.", "The groups are judged by their atoms' distances, and leave out bonds to metals.", "A label such as C1 counts that element's sites, in the structure's order.", "Our list of phases has no other structure of this formula, so none was compared."], "caution": "Some of these results are doubtful; see the notes after them.", "structure": {"cell": {"a": 7.986, "b": 8.369, "c": 10.934, "alpha": 82.21, "beta": 71.52, "gamma": 74.52}, "sites": [["C", "2i", 0.0923, 0.3457, 0.1966], ["C", "2i", 0.1372, 0.4663, 0.2528], ["C", "2i", 0.1442, 0.3391, 0.0655], ["C", "2i", 0.2416, 0.5766, 0.1688], ["C", "2i", 0.2398, 0.4525, 0.9843], ["C", "2i", 0.2875, 0.5699, 0.0343], ["H", "2i", 0.0171, 0.2604, 0.2589], ["H", "2i", 0.1105, 0.2472, 0.0224], ["H", "2i", 0.275, 0.4473, 0.8806], ["H", "2i", 0.3597, 0.6567, 0.9712], ["N", "2i", 0.0788, 0.4812, 0.3795], ["Te", "2i", 0.1405, 0.6469, 0.4579], ["Te", "2i", 0.3677, 0.9828, 0.6857], ["S", "2i", 0.3032, 0.7141, 0.2368], ["Cl", "2i", 0.0616, 1.0019, 0.8156], ["Cl", "2i", 0.2583, 0.0155, 0.4566], ["Cl", "2i", 0.3053, 0.294, 0.6775], ["Cl", "2i", 0.4126, 0.6738, 0.6834], ["Cl", "2i", 0.4632, 0.9521, 0.8752]], "relaxed_in": "r²SCAN+rVV10", "before_relaxation": {"source": "a measured one from the Crystallography Open Database", "space_group": "P-1", "cell": {"a": 8.218, "b": 8.282, "c": 11.024, "alpha": 82.71, "beta": 72.93, "gamma": 74.48}, "sites": [["C", "2i", 0.0932, 0.3491, 0.1951], ["C", "2i", 0.1344, 0.4717, 0.2536], ["C", "2i", 0.1475, 0.341, 0.0667], ["C", "2i", 0.2361, 0.5809, 0.1732], ["C", "2i", 0.2415, 0.4517, 0.9905], ["C", "2i", 0.2857, 0.5699, 0.0403], ["H", "2i", 0.0297, 0.2752, 0.2447], ["H", "2i", 0.1215, 0.2603, 0.029], ["H", "2i", 0.2748, 0.4442, 0.9027], ["H", "2i", 0.3479, 0.6427, 0.9876], ["N", "2i", 0.0768, 0.4855, 0.3786], ["Te", "2i", 0.137, 0.654, 0.4552], ["Te", "2i", 0.3731, 0.9823, 0.6838], ["S", "2i", 0.291, 0.7224, 0.243], ["Cl", "2i", 0.0833, 0.9993, 0.8065], ["Cl", "2i", 0.2614, 0.0097, 0.4589], ["Cl", "2i", 0.3077, 0.2927, 0.6795], ["Cl", "2i", 0.4176, 0.6732, 0.6867], ["Cl", "2i", 0.4657, 0.9568, 0.8704]]}}, "values": {"formation_energy_eV_per_atom": -0.215, "energy_above_hull_meV_per_atom": 222, "cohesive_energy_eV_per_atom": 4.16, "band_gap_eV": 1.26, "gap_is_direct": false, "least_direct_gap_eV": 1.31, "density_g_per_cm3": 2.76, "volume_Å3_per_atom": 17.55, "magnetic_order": "none", "formation_energy_with_spin_orbit_eV_per_atom": -0.211, "band_gap_with_spin_orbit_eV": 1.25, "least_direct_gap_with_spin_orbit_eV": 1.3, "covalent_groups_of_non_metals_per_formula_unit": {"C6H4NSTe": 1, "TeCl4": 1}, "dimensions_of_bonding": 0, "is_polar": false, "nearest_neighbours_Å": {"C–H": 1.08, "C–N": 1.33, "C–C": 1.36, "C–S": 1.7, "N–Te": 1.96, "Te–Cl": 2.38}, "neighbours": {"C1, C3, C5 and C6": "1 H at 1.08 Å and 2 C at 1.36 to 1.42 Å (C–C–C 119 to 121°)", "C2": "1 N at 1.33 Å and 2 C at 1.42 and 1.44 Å", "C4": "2 C at 1.40 and 1.44 Å (120° apart) and 1 S at 1.70 Å", "H1, H2, H3 and H4": "1 C at 1.08 Å", "N": "1 C at 1.33 Å and 2 Te at 1.96 and 2.43 Å", "Te1": "2 N at 1.96 and 2.43 Å and 1 S at 2.42 Å", "Te2": "6 Cl (4 at 2.38 to 2.52 and 2 at 2.86 to 2.90 Å)", "S": "1 C at 1.70 Å and 1 Te at 2.42 Å (C–S–Te 96°)", "Cl1, Cl3, Cl4 and Cl5": "1 Te at 2.38 to 2.52 Å", "Cl2": "2 Te at 2.86 and 2.90 Å (87° apart)"}, "lowest_mixture_of_other_formulas": [{"formula": "NH4Cl", "space_group": "P-43m", "share_of_atoms": 0.316, "formation_energy_eV_per_atom": -0.706, "structure_is_from": "the Materials Project"}, {"formula": "C", "share_of_atoms": 0.316}, {"formula": "TeCl4", "space_group": "C2/c", "share_of_atoms": 0.196, "formation_energy_eV_per_atom": -0.803, "structure_is_from": "the Materials Project"}, {"formula": "Te3Cl2", "space_group": "P2_1/c", "share_of_atoms": 0.098, "formation_energy_eV_per_atom": -0.421, "structure_is_from": "the Materials Project"}, {"formula": "TeS7Cl2", "space_group": "Pnma", "share_of_atoms": 0.075, "formation_energy_eV_per_atom": -0.213, "structure_is_from": "the Materials Project"}], "energy_above_that_mixture_meV_per_atom": 222}, "measured": ["Measured at an unlisted temperature: a = 8.218 Å, b = 8.282 Å, c = 11.024 Å, α = 82.71°, β = 72.93° and γ = 74.48° (Inorganic Chemistry, 2008; COD 4306553). The relaxed volume is 3.4% smaller. In the measured cell, the relaxed fractional coordinates put every atom but H within 0.18 Å of its measured place, and every H within 0.25 Å. A measured place of H is often rough, above all where it was found with X-rays, which hardly see H and put it too near the atom that it is bonded to.", "Measured: volume 18.16 Å³/atom (296 K, diffraction)."], "notes_on_the_results": {"notes": ["DFT reaches this structure both by itself and after a learned potential has taken the relaxation's first steps. No distortion of lower symmetry was looked for, except any that an order of spins or orbitals brings, so the crystal may be unstable against one.", "Through its 2 N and 1 S, Te1 shares an edge with 1 Te. Through its 6 Cl, Te2 shares an edge with 1 Te. That count leaves out C.", "The strongest bonds, judged by their lengths, form separate C₁₂H₈N₂Te₂S₂ and Te₂Cl₁₀ groups, and the shortest contact between those is H–Cl at 2.63 Å. Between atoms other than H it is C–C at 3.16 Å.", "The formation energy is relative to graphite, H₂ molecules, N₂ molecules, trigonal Te, orthorhombic S₈ and Cl₂ molecules.", "No moments survive from a start with parallel spins.", "The band gap is indirect, from the zone-boundary point k = (0.5, 0, 0) to Γ. The least direct gap lies at the zone-boundary point k = (0, 0.5, 0). Here k is in the reciprocal axes of the conventional cell.", "In our tests on crystals of molecules, so narrow a gap in r²SCAN+rVV10 was typically 25 to 40% narrower than HSE06's, which may itself be too narrow."]}, "run_times": {"relaxation_and_ground_state": ["The learned potential PET-MAD, first guess at the structure, which DFT may not use (38 atoms): 22 s on 4 vCPUs (Intel Xeon).", "r²SCAN+rVV10 single point, 3 runs (38 atoms): from 13 s (12 k-points) to 29 s (18 k-points, spin-polarised) on 16 vCPUs (Intel Xeon), summing to 67 s.", "r²SCAN+rVV10 relaxation, 5 runs (38 atoms): from 10 s (18 k-points, 2 steps) to 81 s (18 k-points, 15 steps) on 16 vCPUs (Intel Xeon), summing to 3.3 min.", "r²SCAN+rVV10 single point with band energies, 3 runs (38 atoms, 18 k-points): from 18 s (bands at 15 k-points) to 53 s (bands at 83 k-points) on 16 vCPUs (Intel Xeon), summing to 1.8 min.", "r²SCAN+rVV10+SOC single point with band energies (38 atoms, 12 k-points, bands at 13 k-points): 64 s on 16 vCPUs (Intel Xeon).", "Together these used 2.0 vCPU-hours."]}}